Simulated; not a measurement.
{"formula": "Mg3CuSi2", "space_group": "Pnma", "property": "orbital make-up of the electronic states", "method": {"name": "r²SCAN, with Löwdin's projections of the states", "program": "our DFT code", "known_error": "In our tests on 61 crystals, our DFT code and VASP agreed within 0.05 eV on a centre and 1 point on a share nine times in ten, but another choice of orbitals often changes a share by 10 to 60% of itself, and typically moves a centre by 0.1 eV, or by 0.3 for an early metal's d and 0.7 for a metal's p."}, "notes": ["Our DFT code projects the states on free atoms' orbitals, made orthogonal by Löwdin's method, and our own script averages over energy, so counts and shares are approximate.", "A shell's centre is the mean energy of the middle 80% of its filled states, over all its element's atoms, and its marks are the means around their 10% and 90% points. Its count includes its share of the bonds, so a formally empty shell has one too.", "Energies are from the Fermi level, and states are counted down to −12 eV, or −17 for Si 3p. A shell may have gaps between its marks, so its centre is a mean and needn't be a level. Weight in a distant band can pull a mark far out, and the centre too.", "Densities of states are of both spins, and are converged to about 5%, except beside narrow peaks and in dips. Those at the Fermi level are averaged over about 0.1 eV, so beside a steep edge they take in its tail.", "The rest of the states lies in shells that aren't named, such as most elements' outer s, or in no orbital, as between the atoms. Most metals' empty p shells aren't projected on, so their neighbours' counts and shares take in part of that weight."], "structure": {"cell": {"a": 10.379, "b": 3.928, "c": 10.713}, "sites": [["Mg", "4c", 0.0534, 0.25, 0.1145], ["Mg", "4c", 0.2166, 0.25, 0.7937], ["Mg", "4c", 0.3763, 0.25, 0.0488], ["Cu", "4c", 0.1228, 0.25, 0.3629], ["Si", "4c", 0.3069, 0.25, 0.486], ["Si", "4c", 0.4835, 0.25, 0.8073]], "relaxed_in": "r²SCAN", "starting_structure": "a calculated one from the Alexandria database"}, "values": {"filled_shells": {"Cu 3d": {"electrons_per_atom": 9.7, "centre_eV": -3.92, "lower_mark_eV": -4.7, "upper_mark_eV": -2.8}, "Si 3p": {"electrons_per_atom": 4.0, "centre_eV": -2.61, "lower_mark_eV": -5.1, "upper_mark_eV": -0.5}}, "states_at_the_fermi_level_per_eV_per_atom": 0.34, "mean_states_per_eV_per_atom_in_ranges_from_the_fermi_level": {"−1.5 to 0 eV": 0.41, "−0.3 to 0 eV": 0.36, "0 to 0.3 eV": 0.26, "0 to 1.5 eV": 0.26}, "shares_at_the_fermi_level_percent": {"Si 3p": 70, "Cu 3d": 6, "the rest": 24}, "states_at_the_fermi_level_per_eV_per_atom_of_its_element": {"Cu 3d": 0.12, "Si 3p": 0.7}}, "ground_state": {"method": "r²SCAN", "program": "our DFT code", "energy_above_hull_meV_per_atom": 111, "magnetic_order": "none"}, "notes_on_the_results": {"notes": ["Within 1.5 eV of the Fermi level the density of states, per eV and atom and averaged over about 0.1 eV, is highest (0.49) at −1.30 eV. Within 1.5 eV of the Fermi level it is lowest (0.21) at +0.30 eV."]}, "run_times": {"this_property": ["Our DFT code, r²SCAN single point with density of states (24 atoms, 144 k-points, 714-point k-mesh for the density of states): 88 s on 16 vCPUs (Intel Xeon)."]}}